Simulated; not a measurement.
{"formula": "UPuFeIr", "space_group": "F-43m", "property": "magnetic ground state among collinear orders", "method": {"name": "r²SCAN", "program": "dft", "known_error": "On compounds of Ce, Yb and the actinides in our tests, it told rightly whether a magnet has a net moment or is an antiferromagnet in 29 of 41, and gave moments to 30 of 43 that have no magnetic order."}, "notes": ["The moments are spins alone, and a site's is that within a sphere whose radius is about 0.4 of its atom's shortest bond.", "The values with spin–orbit coupling rest on a further run, with no atom moved and the spins started along c. All the others leave it out. A small change in an actinide's spin doesn't show that the coupling matters little.", "The polarisation is averaged over about 0.1 eV.", "Moments that are too large can reverse the polarisation's sign, as they do in iron.", "r²SCAN puts the magnetic metals Cr, Fe and Co too low in energy beside many of their compounds, so one that has been made can seem unstable, most of all where that element is among its competing phases.", "A partly filled 5f shell has several states in r²SCAN, and a calculation can end in one that is up to 0.1 eV per atom above the lowest, with another gap and another ranking of the magnetic orders. In our tests, r²SCAN's volumes for metals with moments on uranium, plutonium or americium ran from 6% too small to 15% too large.", "The moments on uranium and plutonium are the spins alone, without the orbital moment, which opposes the spin and is usually as large or larger. The real moments on uranium and plutonium, and their order, may be quite different, and in many such metals they vanish. With five 5f electrons plutonium's real moment is about 1 μB at most, and with six it is zero, so a larger spin here doesn't mean a larger real moment.", "The fillings of the 5f orbitals in these states weren't compared, so some of the difference between them may not be a coupling of the spins.", "In our tests r²SCAN made most magnetic metals' net moments too large, a few by over half. A weak moment can be several times too large, and even a large one may not be real."], "caution": "Some of these results are doubtful; see the notes after them.", "structure": {"cell": {"a": 6.514}, "sites": [["U", "4a", 0, 0, 0], ["Pu", "4c", 0.25, 0.25, 0.25], ["Fe", "4b", 0.5, 0.5, 0.5], ["Ir", "4d", 0.75, 0.75, 0.75]], "relaxed_in": "r²SCAN", "starting_structure": "a calculated one from the Alexandria database"}, "values": {"magnetic_order": "ferrimagnetic", "kind_of_order_is_decided_in_this_method": true, "net_moment_μB_per_formula_unit": 3.3, "magnetisation_T": 0.56, "site_moments_μB": {"U": 1.15, "Pu": 4.62, "Fe": -2.91, "Ir": -0.32}, "spin_polarisation_at_fermi_level_percent": 51, "with_spin_orbit": {"sizes_of_spin_moments_μB": {"U": 1.13, "Pu": 4.39, "Fe": 2.86, "Ir": 0.28}, "net_spin_moment_μB_per_formula_unit": 3.14}, "without_it_on_the_same_k_points": {"sizes_of_spin_moments_μB": {"U": 1.15, "Pu": 4.62, "Fe": 2.91, "Ir": 0.32}, "net_spin_moment_μB_per_formula_unit": 3.3}, "list_of_orders": [{"order": "the ground state's order (spins opposed in all of the Fe–Pu pairs at 2.81 Å, none of the Pu–Pu pairs at 4.59 Å and none of the Fe–Fe pairs at 4.59 Å)", "energy_meV_per_magnetic_atom": -269}, {"order": "spins opposed in 3/4 of the Fe–Pu pairs at 2.81 Å, half of the Pu–Pu pairs at 4.59 Å and half of the Fe–Fe pairs at 4.59 Å", "energy_meV_per_magnetic_atom": -168}, {"order": "spins opposed in half of the Fe–Pu pairs at 2.81 Å, 2/3 of the Pu–Pu pairs at 4.59 Å and none of the Fe–Fe pairs at 4.59 Å", "energy_meV_per_magnetic_atom": -119}, {"order": "parallel spins on Pu and Fe with U opposed", "energy_meV_per_magnetic_atom": 0}]}, "ground_state": {"method": "r²SCAN", "program": "dft", "energy_above_hull_meV_per_atom": 54}, "notes_on_the_results": {"notes": ["By their coarse meshes of k-points, the list's energies can be several meV off.", "Spins are opposed in all of the Fe–Pu pairs at 2.82 Å and in none of the Pu–U pairs at 2.82 Å.", "This is the lowest state found from seven collinear starts. The list's distances and energies, per U or Pu or Fe atom, are from rougher runs with fewer k-points, on the structure relaxed from parallel spins. With the two compared states relaxed and with the full k-points, this state lies 271 meV per U or Pu or Fe atom below the state whose large Pu and Fe spins are parallel. The list leaves out further states, from −56 up.", "It isn't a half-metal: the minority spin has a gap of 0.29 eV, but the Fermi level lies 0.27 eV below it. DFT can miss strong correlation in the 5f bands of uranium and plutonium, so the real states at the Fermi level may be quite different."]}}